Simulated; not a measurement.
{"formula": "InGaSnF6", "space_group": "P3m1", "property": "electronic permittivity and Born charges", "method": {"name": "HSE06 perturbation theory, with the ions held, on the structure from r²SCAN+rVV10", "program": "dft", "known_error": "In our tests of HSE06 on 19 crystals without moments, the electronic permittivity was typically 2% from the measured one, and at worst 35% too low."}, "notes": ["The indices and the reflectance, at normal incidence, hold well below the gap and above the vibrations, and the polarisability is by Clausius and Mossotti's relation. A single permittivity is a mean over directions, and the single index and the reflectance follow from the mean electronic permittivity. The principal indices are listed lowest first, and the birefringence is their spread.", "Tensors have x along a and y in the plane of a and b, and a Born tensor is that of the atom at its site's listed position, with a row for each direction of the field. An element's sites are numbered in the structure's order.", "The structure's stability wasn't tested in HSE06.", "The values leave out spin–orbit coupling.", "The remaining notes are on the crystal's structure and ground state.", "The gap of a halide in r²SCAN+rVV10 is typically 25 to 35% too narrow, by our tests."], "values": {"electronic_permittivity": 3.04, "refractive_index": 1.74, "principal_refractive_indices": [1.702, 1.763, 1.763], "birefringence": 0.062, "reflectance_below_the_gap": 0.073, "electronic_polarisability_Å3_per_formula_unit": 13.5, "electronic_permittivity_tensor": [[3.11, 0, 0], [0, 3.11, 0], [0, 0, 2.9]], "born_charges_e": [{"site": "In", "mean": 1.89, "tensor": [[1.71, 0, 0], [0, 1.71, 0], [0, 0, 2.24]]}, {"site": "Ga", "mean": 3.34, "tensor": [[3.7, 0, 0], [0, 3.7, 0], [0, 0, 2.61]]}, {"site": "Sn", "mean": 3.08, "tensor": [[3.28, 0, 0], [0, 3.28, 0], [0, 0, 2.68]]}, {"site": "F1", "mean": -1.4, "tensor": [[-1.47, 0.01, 0.6], [0.01, -1.47, -0.34], [0.47, -0.27, -1.26]]}, {"site": "F2", "mean": -1.37, "tensor": [[-1.57, 0.24, -0.32], [0.24, -1.29, 0.19], [-0.17, 0.1, -1.25]]}]}, "structure": {"cell": {"a": 5.692, "c": 4.987}, "sites": [["In", "1a", 0, 0, 0], ["Ga", "1b", "1/3", "2/3", 0.4426], ["Sn", "1c", "2/3", "1/3", 0.5212], ["F", "3d", 0.174, 0.826, 0.6454], ["F", "3d", 0.4981, 0.5019, 0.2327]], "relaxed_in": "r²SCAN+rVV10", "starting_structure": "a calculated one from the Alexandria database"}, "ground_state": {"method": "r²SCAN+rVV10", "program": "dft", "energy_above_hull_meV_per_atom": 80, "magnetic_order": "none"}, "notes_on_the_results": {"notes": ["The remaining notes are on the crystal's structure and ground state.", "The crystal's relaxation began in space group P3 with 9 atoms in the primitive cell, and ended within 0.03 Å of the higher symmetry of space group P3m1."]}, "run_times": {"this_property": ["HSE06 single point (9 atoms, 18 k-points): 7 s on 16 vCPUs (Intel Xeon).", "HSE06 DFPT permittivity and Born charges with their ground state (9 atoms, 18 k-points, further k-points of its own for the field's response): 30 s on 16 vCPUs (Intel Xeon).", "Together these used 9.9 vCPU-minutes."]}}